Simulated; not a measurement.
{"formula": "Pb2CoPuO6", "space_group": "C2/m", "property": "magnetic ground state among collinear orders", "method": {"name": "r²SCAN+U (U = 2.3 eV on Co and 1 eV on Pu)", "program": "dft", "known_error": "On oxides and halides with a U in our tests, it told rightly whether a magnet has a net moment or is an antiferromagnet in 158 of 184, missed measured ordered moments by 0.3 μB on average, and gave an order to 10 of 11 that really have none."}, "notes": ["The moments are spins alone, and a site's is that within a sphere whose radius is about 0.4 of its atom's shortest bond.", "A label such as O1 counts that element's sites, in the structure's order.", "The values with spin–orbit coupling rest on a further run, with no atom moved and the spins started along c. All the others leave it out. A small change in an actinide's spin doesn't show that the coupling matters little.", "The moments on plutonium are the spins alone, without the orbital moment, which opposes the spin and is usually as large or larger. The real moments on plutonium, and their order, may be quite different, or they may vanish.", "In our tests on oxides, the gap in r²SCAN with a U missed measured ones by 0.5 eV on average, and was about as often too wide as too narrow."], "caution": "Some of these results are doubtful; see the notes after them.", "values": {"magnetic_order": "ferromagnetic", "kind_of_order_is_decided_in_this_method": true, "net_moment_μB_per_formula_unit": 5.0, "magnetisation_T": 0.42, "site_moments_μB": {"Co": 2.54, "Pu": 2.17, "O1": -0.13, "O2": -0.04}, "with_spin_orbit": {"sizes_of_spin_moments_μB": {"Co": 2.55, "Pu": 1.98}, "net_spin_moment_μB_per_formula_unit": 4.88}, "without_it_on_the_same_k_points": {"sizes_of_spin_moments_μB": {"Co": 2.54, "Pu": 2.17}, "net_spin_moment_μB_per_formula_unit": 5.0}, "list_of_orders": [{"order": "parallel spins", "energy_meV_per_magnetic_atom": 0}, {"order": "spins opposed in none of the Co–Pu pairs at 4.03 Å, 1/4 at 4.17 Å and 1/4 of the Co–Co pairs at 5.73 Å", "energy_meV_per_magnetic_atom": 13.7}, {"order": "spins opposed in none of the Co–Pu pairs at 4.03 Å, half at 4.17 Å and half of the Co–Co pairs at 5.73 Å", "energy_meV_per_magnetic_atom": 23}, {"order": "Co opposed to Pu (spins opposed in all of the Co–Pu pairs at 4.03 Å, all at 4.17 Å and none of the Co–Co pairs at 5.73 Å)", "energy_meV_per_magnetic_atom": 94}]}, "structure": {"cell": {"a": 9.869, "b": 5.806, "c": 5.993, "beta": 125.31}, "sites": [["Pb", "4i", 0.2557, 0, 0.7978], ["Co", "2a", 0, 0, 0], ["Pu", "2d", 0, 0.5, 0.5], ["O", "4i", 0.2653, 0, 0.331], ["O", "8j", 0.0529, 0.2459, 0.8085]], "relaxed_in": "r²SCAN+U (U = 2.3 eV on Co and 1 eV on Pu)", "starting_structure": "a calculated one from the Alexandria database"}, "ground_state": {"method": "r²SCAN+U", "program": "dft", "energy_above_hull_meV_per_atom": 155}, "notes_on_the_results": {"notes": ["By their coarse meshes of k-points, the list's energies can be several meV off.", "The pairs that O bridges at over 140° are Co–O–Pu at 4.03 Å (158°) and 4.17 Å (157°).", "This is the lowest state found from 11 collinear starts. The list's distances and energies, per Co or Pu atom, are from rougher runs with fewer k-points, on the structure relaxed from parallel spins. With the two compared states relaxed and with the full k-points, the best other state of short period (spins opposed in none of the Co–Pu pairs at 4.03 Å, half at 4.17 Å and half of Co–Co at 5.73 Å) lies 19.7 meV per Co or Pu atom higher. An order that turns over less often, as with two layers up and two down, or unevenly, as with one spin in four, lies closer to parallel spins, at +11.9 meV per Co or Pu atom with the full k-points, but isn't counted as the best other state. The list leaves out further states, from +38 up.", "The electrons with a U may settle in several states, and this is the lowest that a search found in this cell."]}}